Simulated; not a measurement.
{"formula": "V5Ga5Al2", "space_group": "C2/m", "property": "orbital make-up of the electronic states", "method": {"name": "r²SCAN, with Löwdin's projections of the states", "program": "our DFT code", "known_error": "In our tests on 61 crystals, our DFT code and VASP agreed within 0.05 eV on a centre and 1 point on a share nine times in ten, but another choice of orbitals often changes a share by 10 to 60% of itself, and typically moves a centre by 0.1 eV, or by 0.3 for an early metal's d and 0.7 for a metal's p."}, "notes": ["Our DFT code projects the states on free atoms' orbitals, made orthogonal by Löwdin's method, and our own script averages over energy, so counts and shares are approximate.", "A shell's centre is the mean energy of the middle 80% of its filled states, over all its element's atoms, and its marks are the means around their 10% and 90% points. Its count includes its share of the bonds, so a formally empty shell has one too.", "Energies are from the Fermi level, and states are counted down to −17 eV. A shell may have gaps between its marks, so its centre is a mean and needn't be a level. Weight in a distant band can pull a mark far out, and the centre too.", "Densities of states are of both spins, and are converged to about 5%, except beside narrow peaks and in dips. Those at the Fermi level are averaged over about 0.1 eV, so beside a steep edge they take in its tail.", "The rest of the states lies in shells that aren't named, such as most elements' outer s, or in no orbital, as between the atoms. Most metals' empty p shells aren't projected on, so their neighbours' counts and shares take in part of that weight.", "The remaining notes are on the crystal's structure and ground state.", "r²SCAN can give a metal moments that are too large, or that the real one lacks, and can choose the wrong order.", "r²SCAN's large moments on V made several metals' volumes over 5% too large in our tests."], "values": {"filled_shells": {"V 3d": {"electrons_per_atom": 4.0, "centre_eV": -1.72, "lower_mark_eV": -4.1, "upper_mark_eV": -0.7}, "Ga 4s": {"electrons_per_atom": 1.1, "centre_eV": -7.04, "lower_mark_eV": -10.4, "upper_mark_eV": -2.5}, "Ga 4p": {"electrons_per_atom": 2.3, "centre_eV": -4.03, "lower_mark_eV": -8.5, "upper_mark_eV": -1.3}, "Al 3p": {"electrons_per_atom": 2.1, "centre_eV": -4.45, "lower_mark_eV": -9.3, "upper_mark_eV": -1.3}}, "states_at_the_fermi_level_per_eV_per_atom": 0.38, "mean_states_per_eV_per_atom_in_ranges_from_the_fermi_level": {"−1.5 to 0 eV": 0.71, "−0.3 to 0 eV": 0.26, "0 to 0.3 eV": 0.43, "0 to 1.5 eV": 0.72}, "shares_at_the_fermi_level_percent": {"V 3d": 68, "Ga 4p": 17, "Ga 4s": 6, "Al 3p": 3, "the rest": 6}, "states_at_the_fermi_level_per_eV_per_atom_of_its_element": {"V 3d": 0.62, "Ga 4s": 0.051, "Ga 4p": 0.15, "Al 3p": 0.079}}, "structure": {"cell": {"a": 9.508, "b": 4.505, "c": 8.614, "beta": 108.08}, "sites": [["V", "2a", 0, 0, 0], ["V", "4i", 0.2366, 0, 0.9124], ["V", "4i", 0.2608, 0, 0.5866], ["Ga", "2d", 0, 0.5, 0.5], ["Ga", "4i", 0.2472, 0, 0.248], ["Ga", "4i", 0.4875, 0, 0.1519], ["Al", "4i", 0.0063, 0, 0.337]], "relaxed_in": "r²SCAN", "starting_structure": "a calculated one from the Alexandria database"}, "ground_state": {"method": "r²SCAN", "program": "our DFT code", "energy_above_hull_meV_per_atom": 103, "magnetic_order": "antiferromagnetic"}, "notes_on_the_results": {"notes": ["Within 1.5 eV of the Fermi level the density of states, per eV and atom and averaged over about 0.1 eV, is highest (1.33) at −1.20 eV. It stays above half of that from −2.28 to −0.78 eV, which reaches beyond those 1.5 eV. Within 1.5 eV of the Fermi level it is lowest (0.13) at −0.30 eV."]}, "run_times": {"this_property": ["Our DFT code, r²SCAN single point with density of states (24 atoms, 160 k-points, 960-point k-mesh for the density of states, spin-polarised): 5.8 min on 16 vCPUs (Intel Xeon)."]}}